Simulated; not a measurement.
{"formula": "Y2Ag3ScS6", "space_group": "C2/m", "property": "surface energy and band edges", "of": {"face": "(1 1 -2)", "termination": "AgS3, with Y2AgSc at 0.24 Å beneath it as cut"}, "method": {"name": "r²SCAN on a slab", "program": "dft"}, "notes": ["The cut breaks 4.4 Y–S (2.70 to 2.77 Å), 2.2 Ag–S (2.96 Å) and 2.2 Sc–S (2.63 Å) bonds per nm², besides 2.2 Ag–S (3.35 Å) contacts, for the two new faces together.", "The slab is bare and stoichiometric. A learned potential (PET-OMat) chose its cut and starting positions, from which r²SCAN relaxed it, with its middle held.", "The remaining notes are on the crystal's structure and ground state.", "r²SCAN puts Cu's and Ag's filled d levels too high, so such a compound's gap is typically 0.6 to 1.1 eV too narrow, and can close."], "caution": "Some of these results are doubtful; see the notes after them.", "values": {"surface_energy_J_per_m2": null, "ionisation_energy_eV": null, "electron_affinity_eV": null}, "structure": {"cell": {"a": 15.655, "b": 3.93, "c": 8.898, "beta": 104.52}, "sites": [["Ag", "2a", 0, 0, 0], ["Ag", "4i", 0.332, 0, 0.706], ["Y", "4i", 0.3379, 0, 0.1757], ["Sc", "2c", 0, 0, 0.5], ["S", "4i", 0.1584, 0, 0.0422], ["S", "4i", 0.1689, 0, 0.6191], ["S", "4i", 0.4871, 0, 0.6903]], "relaxed_in": "r²SCAN", "starting_structure": "a calculated one from the Alexandria database", "slab": {"atoms": 84, "thickness_A": 20.6, "surface_cell": {"a": 8.07, "b": 11.84, "gamma": 70.3}}}, "ground_state": {"method": "r²SCAN", "program": "dft", "energy_above_hull_meV_per_atom": 38, "magnetic_order": "none"}, "notes_on_the_results": {"notes": ["More than 3.5 Å below the face, neighbouring atoms move 0.9 Å against each other as the slab relaxes, so it may no longer be a piece of this crystal. So its figures are unreliable, and none is given as a value.", "The remaining notes are on the crystal's structure and ground state.", "The crystal's relaxation moved far from the starting structure."], "on_the_method": {"known_error": "None applies, since it gives no value."}}, "run_times": {"this_property": ["The learned potential PET-OMat, first guess at the structure, which DFT may not use (12 atoms): 14 s on 4 vCPUs (Intel Xeon).", "The learned potential PET-OMat, screening and relaxations of candidate slabs, 3 runs (at most 128 atoms): from 2.3 min (1 face) to 12 min (15 faces) on 16 vCPUs (AMD EPYC), summing to 18 min.", "r²SCAN relaxation in a fixed cell, 5 runs (cell with vacuum): from 30 s (36 atoms, 10 k-points, 10 steps) to 2.4 min (72 atoms, 6 k-points, 12 steps) on 16 vCPUs (AMD EPYC), summing to 7.7 min.", "r²SCAN single point, 8 runs: from 8 s (24 atoms, 24 k-points) to 45 s (72 atoms, 9 k-points, cell with vacuum) on 16 vCPUs (AMD EPYC), summing to 3.3 min.", "r²SCAN single point, 2 runs (12 atoms): 11 s (54 k-points) and 13 s (72 k-points) on 4 vCPUs (AMD EPYC).", "r²SCAN single point with band energies (84 atoms, 6 k-points, bands at 17 k-points, cell with vacuum): 82 s on 16 vCPUs (AMD EPYC).", "r²SCAN single point with band energies (12 atoms, 36 k-points, bands at 1 k-point): 9 s on 4 vCPUs (AMD EPYC).", "HSE06 single point with band energies (12 atoms, 36 k-points, bands at 5 k-points): 25 s on 16 vCPUs (AMD EPYC).", "Together these used 8.2 vCPU-hours.", "These runs were for 4 cuts of its faces together."]}}